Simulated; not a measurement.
{"formula": "SrGaO(BO3)", "space_group": "Pbam", "property": "relaxed structure and formation energy", "method": {"name": "r²SCAN", "program": "dft", "known_error": "On oxides and halides in our tests, it missed measured formation enthalpies by 0.07 eV per atom and volumes by 1% on average. Its competing phases and elements may have used any of our builds. Put on one zero, their energies agreed within 0.13 meV per atom in nine of ten, but about one magnetic run in fifty ended in another state."}, "notes": ["A learned potential took the relaxation's first steps, and DFT finished it. No distortion of lower symmetry was looked for, except any that an order of spins or orbitals brings, so the crystal may be unstable against one.", "The hull is built from a list of measured and predicted phases of these elements, in the same method. Most of those were relaxed by a learned potential and then loosely by DFT, which in a few left the potential's cell as it was.", "A label such as Sr1 counts that element's sites, in the structure's order.", "The relaxed crystal is itself among the listed phases, one from the Materials Project.", "The gap in r²SCAN is typically 20 to 30% too narrow, by our tests."], "caution": "Some of these results are doubtful; see the notes after them.", "structure": {"cell": {"a": 9.036, "b": 15.44, "c": 5.912}, "sites": [["Sr", "4g", 0.0726, 0.121, 0], ["Sr", "4h", 0.2138, 0.9796, 0.5], ["Ga", "8i", 0.0379, 0.6536, 0.2493], ["B", "4g", 0.2063, 0.425, 0], ["B", "4h", 0.0178, 0.1873, 0.5], ["O", "4g", 0.1547, 0.6454, 0], ["O", "4g", 0.1614, 0.9674, 0], ["O", "4h", 0.0294, 0.0993, 0.5], ["O", "4h", 0.1229, 0.6078, 0.5], ["O", "8i", 0.0105, 0.2309, 0.2956], ["O", "8i", 0.1406, 0.4034, 0.2037]], "relaxed_in": "r²SCAN", "before_relaxation": {"source": "a calculated one from the Materials Project", "space_group": "P2_12_12", "cell": {"a": 9.12, "b": 15.555, "c": 5.983}, "sites": [["Sr", "4c", 0.0739, 0.1207, 0.0026], ["Sr", "4c", 0.2132, 0.9786, 0.503], ["Ga", "4c", 0.0364, 0.6535, 0.7475], ["Ga", "4c", 0.0382, 0.6544, 0.2468], ["B", "4c", 0.0197, 0.1868, 0.5002], ["B", "4c", 0.2072, 0.4242, 0.9977], ["O", "4c", 0.0074, 0.2292, 0.2954], ["O", "4c", 0.0178, 0.2312, 0.7031], ["O", "4c", 0.0307, 0.099, 0.5029], ["O", "4c", 0.1234, 0.6082, 0.497], ["O", "4c", 0.141, 0.4054, 0.7938], ["O", "4c", 0.1422, 0.4019, 0.2004], ["O", "4c", 0.154, 0.646, 0.9965], ["O", "4c", 0.1597, 0.9657, 0.001]]}}, "values": {"formation_energy_eV_per_atom": -2.693, "energy_above_hull_meV_per_atom": 5, "cohesive_energy_eV_per_atom": 5.86, "band_gap_eV": 4.44, "gap_is_direct": true, "least_direct_gap_eV": 4.44, "density_g_per_cm3": 3.74, "volume_Å3_per_atom": 14.73, "magnetic_order": "none", "dimensions_of_bonding": 3, "is_polar": false, "nearest_neighbours_Å": {"B–O": 1.36, "Ga–O": 1.81, "Sr–O": 2.47}, "neighbours": {"Sr1 and Sr2": "7 O (5 at 2.47 to 2.52 and 2 at 3.00 Å)", "Ga": "4 O (1 at 1.81, 1 at 1.82 and 2 at 1.86 Å) [GaO₄ tetrahedron, angles 106 to 113°]", "B1 and B2": "3 O at 1.36 to 1.38 Å", "O1 and O4": "2 Ga at 1.81 to 1.82 Å (108 to 110° apart) and 1 Sr at 2.47 to 2.49 Å", "O2 and O3": "1 B at 1.36 Å and 4 Sr (2 at 2.49 to 2.52 and 2 at 3.00 Å)", "O5 and O6": "1 B at 1.38 Å, 1 Ga at 1.86 Å (B–O–Ga 127 to 128°) and 1 Sr at 2.49 to 2.50 Å"}, "shortest_distances_of_other_pairs_Å": {"Ga–Ga": 2.95, "Sr–B": 3.16, "Sr–Ga": 3.8, "Sr–Sr": 3.89}, "lowest_mixture_of_other_formulas": [{"formula": "SrGa12O19", "space_group": "P6_3mc", "share_of_atoms": 0.381, "formation_energy_eV_per_atom": -2.172, "structure_is_from": "the Materials Project"}, {"formula": "Sr3(BO3)2", "space_group": "R-3c", "share_of_atoms": 0.327, "formation_energy_eV_per_atom": -3.097, "structure_is_from": "the Materials Project"}, {"formula": "SrB2O4", "space_group": "P2_1/c", "share_of_atoms": 0.292, "formation_energy_eV_per_atom": -2.923, "structure_is_by_analogy": true}], "energy_above_that_mixture_meV_per_atom": 1}, "measured": ["Measured on SrGaBO4 (Pccn): volume 14.18 Å³/atom (diffraction)."], "notes_on_the_results": {"notes": ["In a separate calculation of its elastic constants at 0 K, a strain lowered the structure's energy, so it came out mechanically unstable. These values are for it undistorted.", "The crystal's relaxation began in space group P2_12_12 with 56 atoms in the primitive cell, and ended within 0.03 Å of the higher symmetry of space group Pbam.", "Through its 7 O, each Sr shares edges with 5 Sr and 2 B, and corners with 2 Sr, 4 Ga and 2 B. Through its 4 O, Ga shares corners with 4 Sr, 2 Ga (Ga–O–Ga 108 to 110°) and 2 B. Through its 3 O, each B shares edges with 2 Sr, and corners with 2 Sr and 2 Ga.", "The formation energy is relative to fcc Sr (ferromagnetic in r²SCAN, unlike the real metal; the moments lower that metal by about 8 meV per Sr atom), α-Ga, α-rhombohedral B and O₂ molecules.", "The crystal lies 5 meV per atom above another structure of this formula, a measured one (COD 1511162) in space group Pccn. That structure has a formation energy of −2.698 eV per atom and 14.2 Å³ per atom, and is listed with 56 atoms in its primitive cell. On its own mesh of k-points, that structure's gap is 4.6 eV in r²SCAN.", "The SrB₂O₄ in the mixture lies 7 meV per atom below a measured form, which is in space group Pbcn (COD 2004652).", "No moments survive from a start with parallel spins.", "The band gap is direct, at Γ."]}, "run_times": {"relaxation_and_ground_state": ["The learned potential PET-MAD, first guess at the structure, which DFT may not use (56 atoms): 20 s on 4 vCPUs (Intel Xeon).", "r²SCAN single point (56 atoms, 12 k-points, spin-polarised): 33 s on 16 vCPUs (AMD EPYC).", "r²SCAN relaxation, 2 runs (56 atoms): 45 s (12 k-points, 8 steps) and 47 s (60 k-points, 2 steps) on 16 vCPUs (AMD EPYC).", "r²SCAN single point with band energies, 2 runs (56 atoms, 12 k-points): 19 s (bands at 4 k-points) and 46 s (bands at 39 k-points) on 16 vCPUs (AMD EPYC).", "Together these used 52 vCPU-minutes."]}}